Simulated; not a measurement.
{"formula": "MgSiAsP", "space_group": "I2_12_12_1", "property": "point defect", "of": {"defect": "Mg vacancy"}, "method": {"name": "HSE06 supercell at one k-point, with the atoms held where r²SCAN left them after a search in PBEsol, and corrected for its size", "program": "VASP 6.6.1, with our DFT code for the band gap and the permittivities, and pydefect 0.10.1 for the correction"}, "notes": ["Charges from +2 to −2 were calculated, in a supercell of 48 atoms whose images lie 10.6 Å apart. There, at one mean-value k-point, away from Γ, VASP relaxed 31 defect structures with PBEsol, and then, with r²SCAN, the best at each charge that the defect held. A relaxation stops, often at its first step in the second functional, once it is predicted to gain under 4 meV more in the first or 8 meV in the second, and that gain is counted. One that runs out of steps may have up to 50 meV left. The size correction (after Kumagai and Oba) uses a static permittivity of 10.3 to 10.7 by axis.", "The remaining notes are on the crystal's structure and ground state.", "The gap in r²SCAN is typically 20 to 30% too narrow, by our tests."], "caution": "Some of these results are doubtful; see the notes after them.", "structure": {"cell": {"a": 5.78, "b": 5.853, "c": 10.44}, "sites": [["Mg", "4c", 0, 0.25, 0.1172], ["Si", "4c", 0, 0.25, 0.621], ["As", "4a", 0.2838, 0, 0.25], ["P", "4b", 0.25, 0.5452, 0]], "relaxed_in": "r²SCAN", "starting_structure": "a calculated one, made by putting other elements into a structure from the Materials Project or the Crystallography Open Database and relaxing it with the learned potential PET-OMat"}, "values": {"host_band_gap_eV": 1.89, "stable_charges": [2, 1, 0, -1, -2], "further_charges_may_be_stable": true, "transition_levels": [{"charges": "+2/+1", "above_valence_band_eV": 0.17, "below_conduction_band_eV": 1.72}, {"charges": "+1/0", "above_valence_band_eV": 0.32, "below_conduction_band_eV": 1.57}, {"charges": "0/-1", "above_valence_band_eV": null, "below_conduction_band_eV": null}, {"charges": "-1/-2", "above_valence_band_eV": null, "below_conduction_band_eV": null}]}, "ground_state": {"method": "r²SCAN", "program": "our DFT code", "energy_above_hull_meV_per_atom": 5, "magnetic_order": "none"}, "notes_on_the_results": {"notes": ["VASP then ran HSE06 on five of the defect's structures and on the perfect cell, with the atoms held. Those are the states that were stable in r²SCAN or might become so, and the hybrid hasn't tested any other charge. The valence-band top is the perfect cell's highest level, moved by r²SCAN's step from its k-point to the true top, and the gap of 1.9 eV is HSE06's by our DFT code.", "A carrier is widely spread in the hybrid. In so small a cell its exchange with itself and the size correction then make its level too deep, so that isn't settled. In our tests such acceptors came out 0.15 to 0.35 eV deeper than measured.", "As the Fermi level rises through the gap, the defect's charge goes from +2 to +1, then 0, then −1, then −2. (+2/+1) lies 0.17 eV above the valence-band top and 1.72 eV below the conduction-band bottom. (+1/0) lies 0.32 eV above the valence-band top and 1.57 eV below the conduction-band bottom. (0/−1) isn't settled, and came out 0.54 eV above the valence-band top and 1.35 eV below the conduction-band bottom. (−1/−2) isn't settled, and came out 0.85 eV above the valence-band top and 1.04 eV below the conduction-band bottom.", "Counting from the valence-band top, the study from r²SCAN's energies, in the same gap, has (+2/+1) at 0.17 eV; (+1/0) at 0.41 eV; (0/−1) at 0.63 eV; (−1/−2) at 0.70 eV.", "At a charge of −2, its 2 nearest P (at first 2.56 Å away) move about 0.1 Å inwards, and its 2 nearest As (at first 2.60 Å away) move about 0.25 Å inwards. At a charge of −1, with one unpaired electron and 61% of the atoms' spin on two P and one As, its 2 nearest P (at first 2.56 Å away) move about 0.1 Å inwards, and its 2 nearest As (at first 2.60 Å away) move about 0.2 Å inwards. At a charge of 0, one As atom nearby moves 1.2 Å towards the site, and then has 1 P at 2.42 Å, 1 Si at 2.43 Å and 1 Mg at 2.67 Å. At a charge of +1, with one unpaired electron and 58% of the atoms' spin on one P, one As atom nearby moves 1.2 Å towards the site, and then has 1 P at 2.42 Å, 1 Si at 2.45 Å and 1 Mg at 2.72 Å. At a charge of +2, one As atom nearby moves 2.5 Å, into the empty site, and then has 1 As at 2.48 Å and 2 P at 2.48 to 2.53 Å.", "At a charge of −1 a carrier has a wide orbital, which in so small a cell gains up to 0.12 eV too much by exchange with itself, so it may be bound that much less.", "At a charge of +2 at least one starting structure didn't settle, or rearranged the whole cell, and is left out. At a charge of 0 or above, the vacancy's holes can bond the anions around it in many ways. So further starting structures brought those anions together, or moved one towards the empty site. The most promising new structures, if any, were also relaxed in r²SCAN, and count where it finds them clearly lower. A still lower one isn't ruled out. That near the valence-band top, and at so high a charge, (+2/+1) may not lie in the gap at all, given the error of the correction for the cell's size.", "At a charge of +2 it has in effect become As on Mg's site beside a vacancy of As. No barrier to that change was calculated, so a plain vacancy may persist, with other levels. Only the nearest neighbours are listed, so longer bonds may be left out.", "The study in r²SCAN has these doubts, which the hybrid hasn't tested. With the Fermi level at the valence-band top, Si on Mg's site and a distant vacancy of Si together cost 1.5 eV less, so there this vacancy may turn into such a pair.", "The charge +1 is stable by only 0.07 eV, which is within this method's error, so it may not be stable at all."], "on_the_method": {"known_error": "This sort of defect wasn't checked systematically, but donors' levels deeper than 0.1 eV were 0.3 eV from measured ones on average, and anion vacancies' 0.5 eV."}}, "run_times": {"this_property": ["Our DFT code, r²SCAN single point (8 atoms, 72 k-points): 10 s on 4 vCPUs (AMD EPYC).", "Our DFT code, HSE06 single point with band energies (8 atoms, 4×4×4 k-mesh, bands at 3 k-points): 42 s on 16 vCPUs (AMD EPYC).", "Our DFT code, r²SCAN single point with band energies (8 atoms, 5×5×5 k-mesh, bands at 4 k-points): 11 s on 4 vCPUs (AMD EPYC).", "Our DFT code, r²SCAN DFPT Γ-point phonons, permittivity and Born charges with their ground state (8 atoms, 96 k-points, further k-points of its own for the field's response): 31 s on 16 vCPUs (AMD EPYC).", "pydefect, finite-size charge corrections, 32 runs: 2 to 3 s each on 4 vCPUs (AMD EPYC), summing to 72 s.", "Its runs, timed or not, include those on the perfect crystal, and the semilocal search for the defect's structures."]}}